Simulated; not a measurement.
{"formula": "ZrFeIr", "space_group": "Imma", "property": "magnetocrystalline anisotropy and orbital moments", "method": {"name": "r²SCAN with spin–orbit coupling, in the projected form, by second variation, summed by tetrahedra, without the spins' canting", "program": "dft", "known_error": "On 20 ferromagnetic metals in our tests, given their measured structures and orders, it had the measured easy direction for 16 and the anisotropy constant within a factor of two for 10, but another order can reverse its sign. r²SCAN has no unique form for spins that can tilt. On 60 random magnets with small cells, in the DFT code but with smearing, older PAW data and coarser k-meshes, the spin–orbit part in its multicollinear form, which we trust less, differed from the projected form's by a median of 21%, and had the other sign for 6."}, "notes": ["With so heavy an element, second variation can be a third off a self-consistent result.", "The anisotropy is for 0 K, and includes the dipolar energy. We haven't tested the orbital moments against measurements.", "The remaining notes are on the crystal's structure and ground state.", "r²SCAN puts the magnetic metals Cr, Fe and Co too low in energy beside many of their compounds, so one that has been made can seem unstable, most of all where that element is among its competing phases.", "r²SCAN can give a metal moments that are too large, or that the real one lacks, and can choose the wrong order."], "caution": "The crystal's structure or ground state is in some doubt; see the notes after the results.", "values": {"anisotropy_constant_MJ_per_m3": 0.087, "anisotropy_energy_meV_per_magnetic_atom": 0.026, "hard_axis": "[0 1 −0.70]", "direction_is_clear_of_the_k_point_error": false, "orbital_moments_μB": {"spins along [0 1 0.80]": {"Zr": -0.015, "Fe": 0.088, "Ir": 0.05}, "spins along a": {"Zr": 0.005, "Fe": 0.104, "Ir": 0.029}}}, "structure": {"cell": {"a": 4.912, "b": 5.39, "c": 7.196}, "sites": [["Zr", "4e", 0, 0.25, 0.622], ["Fe", "4c", 0.25, 0.25, 0.25], ["Ir", "4a", 0, 0, 0]], "relaxed_in": "r²SCAN", "starting_structure": "a calculated one from the Open Quantum Materials Database"}, "ground_state": {"method": "r²SCAN", "program": "dft", "energy_above_hull_meV_per_atom": 22, "magnetic_order": "antiferromagnetic"}, "notes_on_the_results": {"notes": ["In the calculated order, spins are parallel out to 2.46 Å, and opposed in half of the Fe–Fe pairs at 4.50 Å and in none at 4.91 Å. The real crystal's pattern can be another.", "Spin–orbit coupling is added to the collinear state by second variation. In r²SCAN the spin moments within atomic spheres are Zr ±0.07; Fe ±2.79; Ir ±0.29 and 0.00 μB.", "The easiest direction comes out as [0 1 0.80]. Spins along a cost 0.026 meV per magnetic atom more, and along [0 1 −0.70], the hardest, 1.627. The barrier between the first two is K = 0.09 MJ/m³, to within about 0.19 from the k-points and how they are summed. K is too near its error, so which direction is easier isn't settled. The order has less symmetry than the crystal, and this is for the domain whose spins are reversed by the shortest step along [1 1 −1] and kept by that along [111].", "In meV per magnetic atom, the energy along a less that along [0 1 0.80] is made of +0.207 from spin–orbit coupling in second variation with smearing, −0.115 from removing the smearing and −0.067 from the dipolar fields between the atoms (without a sample's shape). Half the change in each element's spin–orbit energy is Zr +0.030, Fe +0.040, Ir +0.276. That splits what two elements cause together equally between them, and would add up to the first part if second order were exact. Here the shares add up to +0.346, which is far from it, so they are at best a rough guide to which element causes the anisotropy.", "Orbital moments are means over a site's atoms, projected on orthogonalised (Löwdin) atomic orbitals, in second variation, and positive where parallel to the atom's spin.", "The dipolar part is summed over the spin density of the run without spin–orbit coupling. It leaves out each atom's field on itself, taking an atom to be all the points that lie nearest to it. With touching spheres as the atoms, it would be −0.065 meV per magnetic atom, in place of −0.067.", "In its projected form, r²SCAN sees the spin density only along the direction that is being tested, so a tilt of the spins away from that direction has no exchange field. Symmetry lets the spins cant when they lie along some of these directions. The projected form leaves out the energy of that canting, which can exceed the whole anisotropy, and reverse its sign.", "The finest k-mesh has 6,480 points. The directions' energies are summed on it by tetrahedra, which have no smearing but converge more slowly with the k-mesh. The density, the spin and orbital moments and the elements' shares have a Gaussian smearing of 0.1 eV. The PAW data and the cutoff, of 627 eV, are the defaults of the DFT code.", "The remaining notes are on the crystal's structure and ground state.", "In its magnetic order, a distortion strains the crystal by up to 0.3%, which is averaged out in the structure that is given."]}, "run_times": {"this_property": ["r²SCAN single point (12 atoms, 240 k-points, spin-polarised): 37 s on 8 vCPUs (Intel Xeon).", "NumPy and SciPy, dipolar sum over the spin density: 6 s on 8 vCPUs (Intel Xeon).", "r²SCAN single point with force-theorem magnetic anisotropy, continued from the converged state, 2 runs (12 atoms, 240 k-points, spin-polarised): 8.1 min (1,920-point k-mesh for the non-self-consistent bands) and 20 min (6,480-point k-mesh for the non-self-consistent bands) on 8 vCPUs (Intel Xeon).", "Together these used 3.8 vCPU-hours."]}}